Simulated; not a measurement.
{"material": "amorphous SiO₂/largely crystalline HfO₂ with an oxide layer of 75% V and 25% Ti", "family": "dipole layers between amorphous silica and largely crystalline hafnia", "design": {"dopant": "V", "codopant": "Ti", "share": 25}, "added_cations_1e14_per_cm2": {"Ti": 1.81, "V": 5.44}, "method": "Learned potentials made this structure. NEP89 quenched the two films, and PET-MAD relaxed them, and then, with every mass set to 25 u, melted the middle of the stack at 5000 K, held it at 3200 K for 4.5 ps, cooled it to 1400 K in 9 ps and then to 100 K, and relaxed it. r²SCAN at 500 eV (PAW, Γ point, dipole correction) then relaxed it for up to 12 steps, towards 0.12 eV/Å. Atoms tagged 0 stayed where the potentials put them, and those tagged 2 moved as one body. The undoped stacks' and crystalline oxides' values were calculated beforehand in the DFT code, with the same PAW files. A threshold shift is the vacuum step of a blank, which is the same stack with a layer of HfO₂, less this stack's.", "check_against_measurements": "This method missed its check: for six elements, differences between mean shifts were 0.32 V off, where 0.25 was allowed and predicting no change gives 0.44. That supports a large change's direction, and not its size. The other quantities are unchecked. Measured with Ti alone, in other stacks: about +0.25 V for 1 nm of its oxide (Maeng et al., Applied Physics Letters 96, 082905, 2010). No measured shift was compared for V.", "limits": "There is no silicon channel, gate metal or fixed charge, and the layer was put at the interface by hand. The potentials have no explicit long-range electrostatics. PET-MAD's energies favour large dipoles more than r²SCAN's do, so it probably exaggerates differences between layers. The slab's free faces can set its gap. The melt's height is fixed by an assumed volume for each oxide, which the added thickness mostly repeats.", "note": "This is one small glass. Its step scatters from glass to glass by 0.6 to 1.2 V, depending on the layer, so only the mean of many is a prediction. A state's shares are as the DFT code divides it among the atoms, and another division would give other shares.", "zero_of_the_shifts": "The blank only adds HfO₂ to HfO₂, which should shift nothing, yet its vacuum step lies 0.26 ± 0.05 V from that of the stack with no layer, for an unknown cause. So the zero of these shifts is unsure by about that much, and those from the blank were mostly more negative than the measured ones. This layer's mean shift is negative from the blank and positive from the stack with no layer, so the calculation doesn't show which way it moves a threshold.", "threshold_shift_of_all_cells_V": {"mean": -0.222, "standard_error": 0.061, "cells": 125, "mean_from_the_stack_with_no_layer": 0.061}, "r2SCAN": {"vacuum_step_hafnia_less_silica_eV": -0.839, "slab_gap_eV": 2.578, "highest_filled_state_shares": {"O": 0.95, "Si": 0.0, "Hf": 0.05, "Ti": 0.0, "V": 0.0}, "lowest_empty_state_shares": {"O": 0.25, "Si": 0.01, "Hf": 0.01, "Ti": 0.16, "V": 0.58}, "threshold_shift_V": -0.655, "largest_force_left_eV_per_angstrom": 0.119, "dopants": {"Ti": {"effective_coordination_number": 4.43, "oxygen_bond_angstrom": 1.879, "share_of_its_oxygens_on_Si": 0.0, "share_of_its_oxygens_on_Hf": 0.6}, "V": {"effective_coordination_number": 3.78, "oxygen_bond_angstrom": 1.701, "share_of_its_oxygens_on_Si": 0.36, "share_of_its_oxygens_on_Hf": 0.32}}, "Si_O_Si_bridges": 43, "oxygens_on_one_Si": 10, "O_O_bonds": 0}, "HSE06_on_that_structure": {"vacuum_step_hafnia_less_silica_eV": -0.888, "slab_gap_eV": 3.761}, "structure_from_the_learned_potentials": {"cell_angstrom": [10.5, 10.5, 30.0], "elements": "O Si Si O O Si Si O O Si O O Si O O O O O Si O O O O O O O O O Si O O Si O O O Si Si O O O Si O O O Si O O Si O O Si Si Si O Si O O O O Si O O Si Si Si O Si Si O O O O Hf Hf O Hf Hf O O O Hf Hf O O O O O O O O O O Hf O O O Hf Hf Hf O O O O O O Hf O Hf O O O O O O O O O Hf Hf Hf O O O Hf O O O Hf O O Hf Hf Hf O O Hf O O Hf O O Hf O Hf O O O O O O O O O O O Ti O V O V O V O V O O V Ti O O V", "tags": "100010111110100100110000101010101110111100001000010111000110101000100110121112112212122212122221121221112221121211222221211111121211212222111122111111111111111111111111111", "positions_angstrom": [[10.14, 0.062, 10.093], [2.773, 7.508, 6.195], [5.548, 6.995, 6.999], [3.584, 1.217, 7.94], [4.762, 2.538, 17.489], [3.217, 6.475, 8.706], [10.295, 5.137, 10.726], [4.139, 4.768, 15.773], [4.667, 9.779, 9.689], [4.051, 9.833, 11.285], [8.227, 2.406, 9.495], [2.497, 7.604, 7.795], [4.433, 4.103, 17.254], [8.548, 8.969, 6.037], [0.393, 4.509, 6.774], [0.05, 9.16, 12.299], [6.854, 7.806, 7.511], [10.115, 5.268, 9.137], [4.093, 0.842, 9.426], [3.495, 8.57, 12.106], [9.142, 8.653, 8.608], [6.147, 5.694, 6.238], [2.276, 0.732, 5.808], [8.913, 0.657, 7.574], [1.338, 4.674, 11.098], [10.33, 0.14, 5.43], [3.096, 7.256, 14.479], [8.212, 4.478, 7.481], [9.723, 10.385, 11.664], [4.796, 1.503, 5.658], [9.21, 4.073, 11.266], [2.027, 4.667, 6.728], [2.919, 6.586, 10.25], [9.884, 1.244, 12.532], [5.141, 2.006, 9.846], [0.05, 9.358, 9.028], [5.295, 3.612, 9.665], [3.087, 0.596, 10.776], [7.282, 2.729, 16.442], [1.447, 7.12, 12.497], [6.69, 4.342, 6.938], [7.545, 0.778, 5.314], [4.416, 7.71, 6.043], [2.776, 3.269, 6.318], [8.55, 1.825, 13.274], [5.593, 3.934, 8.081], [2.401, 5.958, 5.76], [9.656, 5.201, 7.589], [9.346, 6.672, 6.978], [7.53, 2.283, 12.101], [8.824, 0.057, 6.042], [2.894, 5.174, 11.079], [0.418, 7.814, 11.495], [0.856, 8.312, 9.993], [1.202, 10.078, 6.135], [2.55, 5.073, 8.216], [4.798, 6.534, 8.36], [9.871, 6.592, 11.313], [3.934, 4.186, 10.339], [6.364, 1.635, 6.071], [6.578, 4.131, 10.513], [6.475, 1.238, 7.653], [7.89, 3.246, 10.849], [3.366, 1.736, 6.425], [7.773, 1.135, 8.637], [0.888, 9.844, 7.726], [2.991, 7.219, 12.868], [8.456, 7.984, 7.303], [6.737, 3.186, 5.826], [3.542, 5.72, 12.472], [7.315, 10.419, 9.566], [1.851, 8.677, 5.542], [4.65, 1.317, 20.77], [4.562, 2.183, 24.26], [7.745, 10.467, 19.185], [8.126, 3.333, 20.463], [1.373, 8.888, 20.509], [2.811, 1.035, 24.684], [6.609, 0.061, 16.648], [5.599, 7.122, 15.609], [2.809, 10.101, 23.157], [6.314, 10.099, 23.155], [9.459, 8.94, 18.339], [4.561, 3.436, 22.678], [3.112, 4.445, 18.122], [6.314, 8.726, 24.625], [9.812, 8.726, 24.636], [8.072, 8.688, 22.674], [0.9, 4.68, 18.915], [2.809, 6.288, 24.686], [6.01, 10.126, 21.114], [4.562, 0.712, 22.869], [9.809, 4.846, 23.161], [8.061, 5.964, 22.866], [6.312, 1.034, 24.683], [3.034, 10.078, 21.094], [7.909, 8.991, 20.526], [4.561, 7.434, 24.257], [2.614, 6.052, 19.535], [1.053, 8.688, 22.674], [8.064, 3.438, 22.677], [9.896, 9.775, 20.853], [6.307, 7.739, 20.706], [6.256, 2.303, 20.141], [1.06, 0.715, 22.868], [2.808, 4.847, 23.164], [4.56, 5.961, 22.87], [1.104, 3.237, 20.467], [6.59, 4.741, 21.053], [6.313, 3.476, 24.631], [1.243, 10.203, 18.762], [8.063, 0.715, 22.865], [2.288, 2.524, 16.492], [0.84, 7.219, 19.516], [1.06, 3.437, 22.681], [2.807, 8.727, 24.625], [6.311, 6.286, 24.684], [8.063, 2.182, 24.259], [6.311, 4.848, 23.16], [6.557, 6.068, 19.598], [4.562, 8.686, 22.674], [8.379, 2.25, 18.712], [2.755, 7.415, 21.173], [6.558, 1.459, 18.197], [8.516, 7.126, 20.124], [9.256, 0.582, 16.778], [9.913, 2.01, 20.65], [8.063, 7.434, 24.256], [9.843, 4.61, 20.963], [9.807, 3.474, 24.635], [9.742, 0.721, 19.01], [2.888, 1.367, 18.077], [1.058, 7.435, 24.258], [2.896, 2.115, 20.124], [9.808, 6.282, 24.686], [9.812, 10.096, 23.159], [9.811, 1.031, 24.686], [1.059, 5.962, 22.87], [4.42, 8.41, 20.597], [9.738, 6.494, 17.247], [7.087, 7.215, 17.787], [9.753, 5.898, 19.226], [2.811, 3.477, 24.636], [1.06, 2.181, 24.263], [5.418, 10.271, 12.046], [4.701, 0.526, 18.946], [8.886, 3.124, 14.187], [6.569, 8.047, 10.829], [4.564, 6.497, 19.554], [8.199, 9.891, 11.928], [3.054, 10.299, 16.798], [0.704, 8.612, 16.353], [3.082, 8.561, 19.032], [1.507, 5.159, 15.766], [2.503, 4.709, 20.994], [1.2, 3.708, 17.19], [2.793, 6.988, 17.162], [9.662, 8.153, 16.901], [8.463, 8.712, 15.666], [2.904, 6.061, 15.756], [9.895, 3.662, 16.655], [6.521, 6.242, 16.546], [8.098, 4.76, 18.975], [6.741, 9.607, 11.005], [0.904, 2.218, 18.522], [7.908, 0.714, 14.264], [8.06, 10.419, 15.825], [2.189, 8.976, 17.488], [7.755, 5.301, 15.613], [5.73, 5.014, 17.707], [8.436, 3.7, 15.779]]}, "structure_after_r2SCAN": {"cell_angstrom": [10.5, 10.5, 30.0], "elements": "O Si Si O O Si Si O O Si O O Si O O O O O Si O O O O O O O O O Si O O Si O O O Si Si O O O Si O O O Si O O Si O O Si Si Si O Si O O O O Si O O Si Si Si O Si Si O O O O Hf Hf O Hf Hf O O O Hf Hf O O O O O O O O O O Hf O O O Hf Hf Hf O O O O O O Hf O Hf O O O O O O O O O Hf Hf Hf O O O Hf O O O Hf O O Hf Hf Hf O O Hf O O Hf O O Hf O Hf O O O O O O O O O O O Ti O V O V O V O V O O V Ti O O V", "tags": "100010111110100100110000101010101110111100001000010111000110101000100110121112112212122212122221121221112221121211222221211111121211212222111122111111111111111111111111111", "positions_angstrom": [[10.192, 0.094, 10.064], [2.773, 7.508, 6.195], [5.548, 6.995, 6.999], [3.584, 1.217, 7.94], [5.547, 3.045, 17.709], [3.217, 6.475, 8.706], [10.344, 5.193, 10.726], [4.874, 5.168, 15.899], [4.702, 9.765, 9.566], [4.18, 9.791, 11.171], [8.22, 2.384, 9.547], [2.497, 7.604, 7.795], [5.208, 4.597, 17.414], [8.548, 8.969, 6.037], [0.393, 4.509, 6.774], [0.206, 9.269, 12.293], [6.854, 7.806, 7.511], [10.115, 5.268, 9.137], [4.124, 0.822, 9.397], [3.724, 8.464, 11.914], [9.142, 8.653, 8.608], [6.147, 5.694, 6.238], [2.276, 0.732, 5.808], [8.913, 0.657, 7.574], [1.358, 4.659, 11.108], [10.33, 0.14, 5.43], [3.657, 7.416, 14.356], [8.212, 4.478, 7.481], [9.9, 10.515, 11.669], [4.796, 1.503, 5.658], [9.217, 4.172, 11.241], [2.027, 4.667, 6.728], [2.905, 6.555, 10.248], [10.16, 1.424, 12.429], [5.171, 1.983, 9.829], [0.05, 9.358, 9.028], [5.311, 3.588, 9.667], [3.165, 0.546, 10.76], [8.061, 3.159, 16.567], [1.614, 7.267, 12.604], [6.69, 4.342, 6.938], [7.545, 0.778, 5.314], [4.416, 7.71, 6.043], [2.776, 3.269, 6.318], [8.953, 2.098, 13.316], [5.593, 3.934, 8.081], [2.401, 5.958, 5.76], [9.656, 5.201, 7.589], [9.346, 6.672, 6.978], [7.746, 2.416, 12.263], [8.824, 0.057, 6.042], [2.915, 5.141, 11.074], [0.576, 7.889, 11.541], [0.906, 8.349, 9.994], [1.202, 10.078, 6.135], [2.55, 5.073, 8.216], [4.798, 6.534, 8.36], [10.04, 6.65, 11.367], [3.938, 4.154, 10.315], [6.364, 1.635, 6.071], [6.574, 4.087, 10.556], [6.475, 1.238, 7.653], [7.931, 3.271, 10.895], [3.366, 1.736, 6.425], [7.773, 1.135, 8.637], [0.888, 9.844, 7.726], [3.196, 7.227, 12.824], [8.456, 7.984, 7.303], [6.737, 3.186, 5.826], [3.587, 5.679, 12.454], [7.359, 10.422, 9.598], [1.851, 8.677, 5.542], [5.437, 1.849, 20.967], [5.362, 2.71, 24.441], [8.544, 10.984, 19.378], [8.907, 3.853, 20.634], [2.173, 9.406, 20.676], [3.611, 1.562, 24.865], [7.354, 0.491, 16.915], [6.379, 7.486, 15.716], [3.609, 10.628, 23.338], [7.114, 10.626, 23.336], [10.307, 9.487, 18.496], [5.361, 3.963, 22.859], [3.921, 5.014, 18.288], [7.114, 9.254, 24.806], [10.612, 9.253, 24.817], [8.872, 9.215, 22.855], [1.672, 5.162, 19.062], [3.609, 6.815, 24.866], [6.808, 10.656, 21.296], [5.362, 1.239, 23.05], [10.609, 5.373, 23.342], [8.861, 6.491, 23.046], [7.112, 1.562, 24.864], [3.838, 10.598, 21.262], [8.698, 9.516, 20.726], [5.361, 7.961, 24.438], [3.431, 6.556, 19.73], [1.853, 9.215, 22.855], [8.864, 3.965, 22.858], [10.7, 10.292, 21.022], [7.105, 8.258, 20.896], [7.057, 2.816, 20.333], [1.86, 1.242, 23.049], [3.608, 5.374, 23.344], [5.36, 6.488, 23.052], [1.876, 3.752, 20.654], [7.39, 5.276, 21.221], [7.113, 4.003, 24.812], [2.088, 10.73, 18.925], [8.864, 1.242, 23.046], [3.079, 3.018, 16.724], [1.642, 7.709, 19.739], [1.86, 3.964, 22.862], [3.607, 9.254, 24.806], [7.111, 6.813, 24.865], [8.864, 2.709, 24.44], [7.111, 5.375, 23.341], [7.362, 6.602, 19.759], [5.362, 9.214, 22.855], [9.168, 2.766, 18.874], [3.572, 7.943, 21.363], [7.344, 1.959, 18.383], [9.296, 7.673, 20.245], [9.982, 1.067, 16.892], [10.684, 2.527, 20.842], [8.863, 7.961, 24.437], [10.646, 5.139, 21.145], [10.607, 4.001, 24.816], [10.531, 1.237, 19.19], [3.652, 1.84, 18.293], [1.858, 7.962, 24.439], [3.669, 2.643, 20.318], [10.608, 6.809, 24.867], [10.612, 10.623, 23.34], [10.611, 1.558, 24.867], [1.859, 6.49, 23.051], [5.22, 8.934, 20.777], [10.554, 7.02, 17.442], [7.843, 7.704, 17.92], [10.555, 6.413, 19.422], [3.611, 4.004, 24.817], [1.86, 2.708, 24.444], [5.513, 10.296, 11.96], [5.477, 1.037, 19.161], [9.414, 3.426, 14.142], [6.843, 8.1, 10.938], [5.372, 7.016, 19.724], [8.368, 10.101, 12.026], [3.919, 10.806, 16.981], [1.534, 9.148, 16.5], [3.855, 9.005, 19.191], [2.245, 5.629, 16.006], [3.288, 5.226, 21.171], [1.916, 4.165, 17.358], [3.682, 7.565, 17.123], [10.5, 8.672, 17.069], [9.23, 9.145, 15.882], [3.662, 6.473, 15.837], [10.685, 3.993, 16.608], [7.359, 6.69, 16.673], [8.906, 5.279, 19.152], [6.952, 9.667, 11.115], [1.649, 2.714, 18.715], [8.49, 1.02, 14.43], [8.766, 10.842, 16.025], [3.052, 9.459, 17.607], [8.584, 5.695, 15.736], [6.536, 5.495, 17.813], [9.188, 4.07, 15.786]]}, "run_times": ["melt and quench of 2 cells with the learned potential PET-MAD, 64 runs (171 atoms): 2,806 to 5,474 s each on 4 vCPUs (AMD EPYC, Intel Xeon).", "r²SCAN relaxation, 127 runs (171 atoms): 115 to 875 s each on 16 vCPUs (AMD EPYC, Intel Xeon).", "HSE06 single point, 4 runs (171 atoms): 516 to 1,240 s each on 16 vCPUs (AMD EPYC, Intel Xeon)."]}